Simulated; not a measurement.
{"formula": "RbHgCl2F", "space_group": "P2_1/m", "property": "orbital make-up of the electronic states", "method": {"name": "r²SCAN+rVV10, with Löwdin's projections of the states", "program": "our DFT code", "known_error": "In our tests on 61 crystals, our DFT code and VASP agreed within 0.05 eV on a centre and 1 point on a share nine times in ten, but another choice of orbitals often changes a share by 10 to 60% of itself, and typically moves a centre by 0.1 eV, or by 0.3 for an early metal's d and 0.7 for a metal's p."}, "notes": ["Our DFT code projects the states on free atoms' orbitals, made orthogonal by Löwdin's method, and our own script averages over energy, so counts and shares are approximate.", "A shell's centre is the mean energy of the middle 80% of its filled states, over all its element's atoms, and its marks are the means around their 10% and 90% points. Its count includes its share of the bonds, so a formally empty shell has one too.", "What a shell has below the lowest energy that is counted, as in the 2s bands of N, O and F, is left out, so its count can be short.", "Energies are from the valence-band top, and states are counted down to −12 eV, or −17 for Rb 4p and Hg 5d. A shell may have gaps between its marks, so its centre is a mean and needn't be a level. Weight in a distant band can pull a mark far out, and the centre too.", "The shares of the highest filled and the lowest empty state are means over any states that are degenerate with them. Those within 0.3 eV can differ, since a flatter band nearby can outweigh that state.", "These states are calculated without spin–orbit coupling, which would split Hg 5d and Rb 4p.", "The remaining notes are on the crystal's structure and ground state.", "The gap of a halide in r²SCAN+rVV10 is typically 25 to 35% too narrow, by our tests."], "caution": "Some of these results are doubtful; see the notes after them.", "structure": {"cell": {"a": 7.023, "b": 4.565, "c": 7.913, "beta": 103.01}, "sites": [["Rb", "2e", 0.1206, 0.25, 0.3232], ["Hg", "2e", 0.3923, 0.25, 0.7916], ["Cl", "2e", 0.6179, 0.25, 0.396], ["Cl", "2e", 0.7224, 0.25, 0.9572], ["F", "2e", 0.0887, 0.25, 0.6909]], "relaxed_in": "r²SCAN+rVV10", "starting_structure": "a calculated one from the Alexandria database"}, "values": {"filled_shells": {"Rb 4p": {"electrons_per_atom": 6.0, "centre_eV": -8.31, "lower_mark_eV": -8.4, "upper_mark_eV": -8.2}, "Hg 5d": {"electrons_per_atom": 9.9, "centre_eV": -5.13, "lower_mark_eV": -5.9, "upper_mark_eV": -3.0}, "Cl 3p": {"electrons_per_atom": 5.6, "centre_eV": -1.53, "lower_mark_eV": -3.9, "upper_mark_eV": -0.3}, "F 2p": {"electrons_per_atom": 5.7, "centre_eV": -2.29, "lower_mark_eV": -4.6, "upper_mark_eV": -1.3}}, "shares_within_0.3_eV_of_the_valence_band_top_percent": {"Cl 3p": 74, "Hg 5d": 13, "F 2p": 11, "the rest": 2}, "shares_within_0.3_eV_of_the_conduction_band_bottom_percent": {"Cl 3p": 17, "F 2p": 8, "Hg 5d": 4, "the rest": 71}, "shares_of_the_highest_filled_state_percent": {"Cl 3p": 79, "Hg 5d": 11, "F 2p": 9, "the rest": 1}, "shares_of_the_lowest_empty_state_percent": {"Cl 3p": 14, "F 2p": 8, "Hg 5d": 4, "the rest": 73}}, "ground_state": {"method": "r²SCAN+rVV10", "program": "our DFT code", "energy_above_hull_meV_per_atom": 15, "magnetic_order": "none"}, "notes_on_the_results": {"notes": ["The highest energy at which Rb 4p holds most of the states is −8.14 eV, and the next band begins 2.05 eV above that.", "The rest of the states lies in shells that aren't named, such as most elements' outer s, or in no orbital, as between the atoms. At the conduction-band bottom it is so large that the named shells are a poor description. Most metals' empty p shells aren't projected on, so their neighbours' counts and shares take in part of that weight."]}, "run_times": {"this_property": ["Our DFT code, r²SCAN+rVV10 single point with density of states (10 atoms, 96 k-points, 768-point k-mesh for the density of states): 24 s on 16 vCPUs (Intel Xeon)."]}}